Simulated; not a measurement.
{"material": "amorphous Ta₅₀Zr₃₀La₂₀ oxide", "family": "optical oxide films and glasses", "design": {"base": "Ta", "second": "Zr", "second_percent": 30, "third": "La", "third_percent": 20, "fourth": null, "fourth_percent": 0}, "nominal_atomic_percent": {"La": 6.35, "O": 68.25, "Ta": 15.87, "Zr": 9.52}, "method": "The learned potential PET-MAD-S 1.6 cooled 6 melts of about 99 atoms (starting temperature 4000 to 4500 K) at 88 to 99 K/ps, with its pressure corrected to DFT's, to 45% of their starting temperature, and then to 300 K in a few ps. r²SCAN+rVV10 then relaxed each glass's atoms and volume at 0 K. Springs kept the hot anions from pairing. So fast a quench leaves more disorder than a real glass has, and the composition may really crystallise or unmix. VASP then calculated the cells in r²SCAN+rVV10 at one k-point, without spin. A cell counts as relaxed if no force is over 0.15 eV/Å. A learned potential proposes how the ions follow a strain or a field, and directions in which it slides are pinned. That can leave one cell's modulus a fifth too high. The moduli are Voigt's averages, an upper bound. Neighbours are counted within 1.32 times the cation's usual distance to its three nearest anions, and their means are over the cations. The mean bond length averages each kind of bond's median. The formation energy is from the elements' crystals and molecules, whose runs had their own cutoff and k-meshes, with no correction. The electrons' responses are plain r²SCAN's. The spectrum is of independent electrons on a finer mesh, with the empty bands raised by HSE06's shift. Tauc's line is fitted where α is 30,000 to 200,000 per cm, and no gap is given where it ends well below the cells' lowest transitions. The index is at 633 nm, from ε∞ in a finite field, with that spectrum's dispersion.", "check_against_measurements": {"summary": "Against measurements on dense films and bulk glasses of oxides and oxynitrides, this method's mean error, and its root-mean-square error in a change, were: density 1% low and 5% (45 cases); Young's modulus 18% low and 21% (29 cases); index 1% high and 3% (34 cases); dielectric constant κ 3% low and 37% (76 cases); Tauc gap 13% low and 23% (31 cases, and 1 with no value). Over amorphous materials of all sorts, they were 1% high and 2% for 50 bond lengths, and 1% high and 13% for 53 coordination numbers. No formation energy or thermal conductivity was compared.", "properties": {"density": {"bar": "met", "least_change_taken_as_resolved": "12%"}, "Young's modulus": {"bar": "missed, with an error in a change of 21% (23% among films), against a bar of 11% and 64% for predicting no change", "least_change_taken_as_resolved": "26%"}, "refractive index": {"bar": "missed, with an error in a change of 4.1% among films, against a bar of 3.5% and 19% for predicting no change", "least_change_taken_as_resolved": "7%"}, "dielectric constant κ": {"bar": "missed, with an error in a change of 37% (45% among films), against a bar of 15% and 90% for predicting no change", "least_change_taken_as_resolved": "57%"}, "Tauc gap": {"bar": "missed, with an error in a change of 23%, against a bar of 9% and 39% for predicting no change", "least_change_taken_as_resolved": "26%"}, "mean bond length": {"bar": "missed, with an error in a change of 2.7% among films, against a bar of 2% and 22% for predicting no change", "least_change_taken_as_resolved": "4%"}, "mean coordination number": {"bar": "missed, with an error in a change of 13% (15% among films), against a bar of 10% and 69% for predicting no change", "least_change_taken_as_resolved": "17%"}}}, "known_limit": "In the comparison with measurements, five of nine films with much La or Zr had a calculated κ of 1.6 to 1.8 times the measured one, though two of LaLuO₃ had a third too little. So a rise in κ that comes from adding either may not be real.", "density_g_per_cm3": {"mean": 6.991, "standard_error": 0.084, "cells": 6}, "youngs_modulus_gpa": {"mean": 103.633, "standard_error": 3.384, "cells": 6}, "refractive_index": {"mean": 2.124, "standard_error": 0.022, "cells": 4}, "static_dielectric_constant": {"mean": 21.018, "standard_error": 1.045, "cells": 4}, "tauc_gap_ev": {"mean": 4.839, "standard_error": 0.054, "cells": 4}, "mean_coordination": {"mean": 6.376, "standard_error": 0.058, "cells": 6}, "mean_bond_length_angstrom": {"mean": 2.157, "standard_error": 0.007, "cells": 6}, "formation_energy_ev_per_atom": {"mean": -3.377, "standard_error": 0.009, "cells": 6}, "reuss_lower_bound_on_youngs_modulus_gpa": 84.189, "neighbours": {"La": {"O": {"number": 7.921, "median_distance_angstrom": 2.522}}, "O": {"La": {"number": 0.741, "median_distance_angstrom": 2.522}, "Ta": {"number": 1.33, "median_distance_angstrom": 1.972}, "Zr": {"number": 0.897, "median_distance_angstrom": 2.131}}, "Ta": {"O": {"number": 5.745, "median_distance_angstrom": 1.972}}, "Zr": {"O": {"number": 6.386, "median_distance_angstrom": 2.131}}}, "spectrum": {"note": "Near and below the gap it includes the defect states that so fast a quench leaves.", "photon_energy_ev": [3.8, 4.3, 4.8, 5.3, 5.8, 6.3, 6.8, 7.3, 7.8], "epsilon_2": [0.0, 0.0, 0.031, 0.478, 1.874, 3.668, 5.116, 5.639, 5.471]}, "notes_on_the_results": {"remarks": ["HSE06's highest filled and lowest empty levels at Γ, which may be a defect's, lie 4.60, 4.76, 4.77, 4.86 eV apart in the cells. It puts the six levels on each side of the gap 1.07 eV further apart, on average, than r²SCAN does.", "Tauc's line is fitted to the cells' mean r²SCAN spectrum of independent electrons, raised by that much, where α is 30,000 to 200,000 cm⁻¹. α first reaches 10,000 cm⁻¹ at 5.00 eV and 100,000 cm⁻¹ at 5.55 eV.", "The cells' own indices are 2.187, 2.118, 2.090, 2.099, and those cells' mean density is 6.989 g/cm³."]}, "run_times": ["melt and quench on the learned potential PET-MAD-S 1.6 (with VASP's single points, to correct its pressure), 6 runs (97 to 101 atoms): 4,905 to 8,848 s each on 4 vCPUs (Intel Xeon).", "r²SCAN+rVV10 relaxation in VASP, 6 runs (97 to 101 atoms): 919 to 4,684 s each on 16 vCPUs (AMD EPYC, Intel Xeon).", "r²SCAN response to a field in VASP, 4 runs (97 to 101 atoms): 2,140 to 3,490 s each on 16 vCPUs (AMD EPYC, Intel Xeon).", "r²SCAN+rVV10 force constants in VASP, 4 runs (97 to 101 atoms): 705 to 1,678 s each on 16 vCPUs (AMD EPYC, Intel Xeon).", "r²SCAN+rVV10 elastic constants in VASP, 6 runs (97 to 101 atoms): 1,112 to 2,166 s each on 16 vCPUs (AMD EPYC, Intel Xeon).", "HSE06 levels in VASP, 4 runs (97 to 101 atoms): 347 to 577 s each on 16 vCPUs (AMD EPYC, Intel Xeon).", "r²SCAN optical spectrum in VASP, 4 runs (97 to 101 atoms): 668 to 1,876 s each on 16 vCPUs (AMD EPYC, Intel Xeon)."]}